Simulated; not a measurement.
{"formula": "UGeO4", "space_group": "I4_1/a", "property": "dielectric response", "method": {"name": "r²SCAN+U (U = 1 eV on uranium) finite displacements for the vibrations and the Born charges, by forces and Berry phases, and HSE06 perturbation theory for the electronic permittivity, at 0 K, in its magnetic order and averaged over that order's domains", "program": "dft", "known_error": "In our tests of this method on magnetic insulators in which HSE06 gave a value, most of them with a U, the electronic permittivity was typically 5% from the measured one (12 crystals, whose mean errors reached 10%), and the static one typically 7% (15, many measured at room temperature, whose mean errors reached 21%)."}, "notes": ["Perturbation theory here doesn't take r²SCAN with spin, so the electronic permittivity is HSE06's, on the same structure.", "The indices and the reflectance, at normal incidence, hold well below the gap and above the vibrations, and the polarisability is by Clausius and Mossotti's relation. A single permittivity is a mean over directions, and the single index and the reflectance follow from the mean electronic permittivity. The principal indices are listed lowest first, and the birefringence is their spread.", "Tensors have x along a and y in the plane of a and b, and a Born tensor is that of the atom at its site's listed position, with a row for each direction of the field.", "The listed frequencies are harmonic, at Γ and transverse, with each degenerate set given once. Stability away from Γ wasn't calculated.", "The values leave out spin–orbit coupling.", "The remaining notes are on the crystal's structure and ground state.", "The ground state's moments on uranium are the spins alone, without the orbital moments that spin–orbit coupling brings. The real moments on uranium, and their order, may be quite different, or they may vanish.", "In our tests on UO₂, CeO₂ and CeF₃, the gap in r²SCAN+U was about 1 to 3 eV too narrow (against the measured gaps in Chen and Kaltsoyannis, J. Phys. Chem. C 126, 11426, 2022; Lukens et al., Chemical Science, 2023; and Itoh et al., Journal of Luminescence, 2009).", "With spin–orbit coupling a gap in r²SCAN+U is usually too narrow, so it needn't be nearer the real one than the gap without.", "r²SCAN+U can choose the wrong magnetic order, or give one to a crystal that really has none."], "caution": "The crystal's structure or ground state is in some doubt; see the notes after the results.", "structure": {"origin_choice": 2, "cell": {"a": 5.095, "c": 11.318}, "sites": [["U", "4a", 0, 0.25, 0.125], ["Ge", "4b", 0, 0.25, 0.625], ["O", "16f", 0.157, 0.0057, 0.2962]], "relaxed_in": "r²SCAN+U (U = 1 eV on uranium)", "starting_structure": "a calculated one from the Materials Project"}, "values": {"static_permittivity": 23.3, "electronic_permittivity": 4.39, "ionic_permittivity": 18.9, "refractive_index": 2.09, "principal_refractive_indices": [2.074, 2.074, 2.136], "birefringence": 0.062, "reflectance_below_the_gap": 0.125, "electronic_polarisability_Å3_per_formula_unit": 9.3, "static_permittivity_tensor": [[16.4, 0, 0], [0, 16.4, 0], [0, 0, 37.2]], "electronic_permittivity_tensor": [[4.3, 0, 0], [0, 4.3, 0], [0, 0, 4.56]], "born_charges_e": [{"site": "U", "mean": 5.81, "tensor": [[5.38, -0.04, 0], [0.04, 5.38, 0], [0, 0, 6.67]]}, {"site": "Ge", "mean": 3.93, "tensor": [[4.22, -0.02, 0], [0.02, 4.22, 0], [0, 0, 3.36]]}, {"site": "O", "mean": -2.44, "tensor": [[-2.39, -0.65, -0.41], [-0.68, -2.41, 0.44], [-0.38, 0.49, -2.51]]}], "infrared_active_frequencies_cm-1": [117, 173, 247, 251, 361, 448, 648, 667], "permittivity_that_each_adds": [8.08, 4.09, 0.85, 1.91, 2.2, 0.71, 0.18, 0.94], "other_optical_frequencies_cm-1": [114, 118, 199, 209, 253, 299, 308, 316, 367, 419, 471, 543, 658, 702, 748, 770], "highest_polar_longitudinal_frequency_cm-1": 806}, "ground_state": {"method": "r²SCAN+U", "program": "dft", "energy_above_hull_meV_per_atom": 9, "magnetic_order": "antiferromagnetic"}, "notes_on_the_results": {"notes": ["Of the 18.9 that the ions add to the mean permittivity, 8.08 comes from the vibration at 117 cm⁻¹ (kinetic energy 36% U, 34% Ge and 30% O), 4.09 from that at 173 cm⁻¹ (78% O and 17% U) and 2.20 from that at 361 cm⁻¹ (82% O and 17% Ge). The polar vibrations' mean frequency, weighted by what each adds and taken over inverse squares, is 155 cm⁻¹.", "The lowest optical vibration's kinetic energy is 90% U, and the highest one's 100% O.", "The structure's symmetry forbids piezoelectricity.", "For comparison, the crystal was relaxed again and calculated wholly in PBEsol, with a U of 4 eV on uranium. Its volume there is 0.5% smaller. Its gap on the k-mesh is then 3.05 eV. That gives a mean electronic permittivity of 4.89 and a static one of 21.2, with the lowest vibration at 111 cm⁻¹. That relaxation, and any run in PBEsol with phonons or Berry phases, count in this record's times, but not in its values.", "The remaining notes are on the crystal's structure and ground state.", "An order of the f orbitals strains the crystal by up to 0.5% and shifts atoms by up to 0.04 Å, which is averaged out in the structure that is given."]}, "run_times": {"this_property": ["r²SCAN+U finite-difference Γ-point phonons with their ground state (24 atoms, 64 k-points, spin-polarised): 3.9 h on 16 vCPUs (Intel Xeon).", "r²SCAN+U single point with Berry-phase polarisation, 73 runs (24 atoms, 90 k-points, spin-polarised): 2.5 to 12 min each on 16 vCPUs, summing to 6.7 h.", "HSE06 single point (24 atoms, 18 k-points, spin-polarised): 19 min on 16 vCPUs (Intel Xeon).", "HSE06 DFPT permittivity and Born charges with their ground state (24 atoms, 18 k-points, spin-polarised): 53 min on 32 vCPUs (Intel Xeon).", "PBEsol+U single point, 2 runs (24 atoms, 40 k-points, spin-polarised): 31 to 75 s each on 16 vCPUs (AMD EPYC).", "PBEsol+U single point, 2 runs (24 atoms, 18 k-points, spin-polarised, light settings): 43 to 48 s each on 4 vCPUs (AMD EPYC).", "PBEsol+U search for the lowest filling of the orbitals, 2 runs (24 atoms, 12 k-points, spin-polarised, light settings): 56 s to 2.8 min each on 4 vCPUs (AMD EPYC).", "PBEsol+U relaxation, 2 runs (24 atoms, spin-polarised): 5.8 min (40 k-points, 15 steps) and 6.0 min (140 k-points, 2 steps) on 16 vCPUs (AMD EPYC).", "PBEsol+U single point with band energies, 2 runs (24 atoms, 140 k-points, spin-polarised): 1.7 min (bands at 22 k-points) and 3.1 min (bands at 128 k-points) on 16 vCPUs (AMD EPYC).", "PBEsol+U DFPT Γ-point phonons, permittivity and Born charges with their ground state (24 atoms, 40 k-points, 256-point k-mesh for the field's response in a reduced basis, spin-polarised): 58 min on 32 vCPUs (AMD EPYC).", "Together these used 240 vCPU-hours."]}}